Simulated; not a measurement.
{"formula": "TiPO4", "space_group": "Pnma", "property": "Bader charges", "method": {"name": "r²SCAN+U (U = 1.4 eV on Ti), with Bader's analysis of the density", "program": "our DFT code", "known_error": "In our tests on over 100 crystals, our DFT code's and VASP's mean charges of an element differed by 0.01 e in the median, and by about 0.3 e at most, in perchlorates, where our DFT code's match a calculation with all the electrons."}, "notes": ["A Bader charge is not an oxidation state: in a salt it's usually smaller, and in an alloy it also counts how the atoms share the space.", "Our own script averages the atoms' charges, and gives any maximum of the density on a bond between two like atoms of a non-metal or metalloid to those atoms.", "The remaining notes are on the crystal's structure and ground state.", "r²SCAN+U can choose the wrong magnetic order, or give one to a crystal that really has none.", "A U can give moments to a compound with one d electron that really has none, as it does the metal SrVO₃, and VO₂, whose ions really pair."], "caution": "The crystal's structure or ground state is in some doubt; see the notes after the results.", "values": {"mean_charges_e": {"Ti": 2.14, "P": 3.88, "O": -1.51}, "mean_basin_volumes_Å3": {"Ti": 8.7, "P": 2.7, "O": 15.1}}, "structure": {"cell": {"a": 9.823, "b": 5.907, "c": 4.958}, "sites": [["Ti", "4c", 0.2334, 0.25, 0.0473], ["P", "4c", 0.4085, 0.25, 0.6159], ["O", "4c", 0.0618, 0.25, 0.8454], ["O", "4c", 0.3754, 0.25, 0.3161], ["O", "8d", 0.1604, 0.5463, 0.2626]], "relaxed_in": "r²SCAN+U (U = 1.4 eV on Ti)", "starting_structure": "a calculated one from the Materials Project"}, "ground_state": {"method": "r²SCAN+U", "program": "our DFT code", "energy_above_hull_meV_per_atom": 35, "magnetic_order": "ferromagnetic", "kind_of_order_is_decided_in_this_method": false}, "notes_on_the_results": {"notes": ["The remaining notes are on the crystal's structure and ground state.", "The crystal lies 35 meV per atom above another structure of this formula, a measured one (COD 8103856) in space group Cmcm.", "The magnetic order is undecided, since the lowest states are too close to rank with confidence.", "The gap depends on the order: in r²SCAN+U and on the same k-points, another state, with opposed spins and no net moment, has a gap that is 0.17 eV wider."]}, "run_times": {"this_property": ["Our DFT code, r²SCAN+U single point with Bader charges (24 atoms, 192 k-points, spin-polarised): 59 s on 16 vCPUs (Intel Xeon)."]}}